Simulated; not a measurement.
{"formula": "La3Cd2Sb3O14", "space_group": "R-3m", "property": "Mössbauer parameters", "of": {"nucleus": "121Sb"}, "method": {"name": "r²SCAN", "program": "dft", "known_error": "In our tests its isomer shifts missed 16 measured ones by 0.5 mm/s on average, and its quadrupole couplings missed 83 measured ones of various elements, three of them Sb's, by 10% in the median."}, "notes": ["The parameters are for atoms at rest. Velocities are for the γ ray of 37.13 keV. The coupling is eQVzz, for the ground level's tabulated quadrupole moment Q of −543 mb (Stone, IAEA, INDC(NDS)-0833, 2021).", "The isomer shift is against InSb, from the density at the nucleus by a straight line that is fitted to the measured shifts of 16 sites. In our tests that line put InSb itself at +0.47 mm/s, and not at zero. How well it ranks similar crystals hasn't been tested.", "Spin–orbit coupling is left out, which can move the gradients at and beside Sb. In our tests it moved some heavy elements' by next to nothing, and Bi's in Bi₂Se₃ by over half.", "The remaining notes are on the crystal's structure and ground state.", "The gap in r²SCAN is typically 20 to 30% too narrow, by our tests."], "structure": {"cell": {"a": 7.631, "c": 17.996}, "sites": [["La", "9d", 0.5, 0, 0.5], ["Cd", "3a", 0, 0, 0], ["Cd", "3b", 0, 0, 0.5], ["Sb", "9e", 0.5, 0, 0], ["O", "6c", 0, 0, 0.1178], ["O", "18h", 0.1303, 0.8697, 0.6824], ["O", "18h", 0.1531, 0.8469, 0.441]], "relaxed_in": "r²SCAN", "starting_structure": "a guess, made by putting other elements into another crystal's structure, and relaxing or resizing it with learned potentials"}, "values": {"sites": {"Sb": {"isomer_shift_mm_per_s": 7.92, "quadrupole_coupling_mm_per_s": 6.58, "Vzz_1e21_V_per_m2": -15.0, "asymmetry": 0.04, "Vzz_axis": "along c (towards a neighbouring O)"}}}, "ground_state": {"method": "r²SCAN", "program": "dft", "energy_above_hull_meV_per_atom": 0, "magnetic_order": "none"}, "notes_on_the_results": {"notes": ["By Löwdin's projections, Sb's valence shell holds 1.00 s and 1.78 p electrons, of which the p orbital along the axis of Vzz holds 0.59 electrons, and the two across it 0.59 each on average. These counts move charge from anions to cations, so they compare only between sites with like neighbours, and to about 0.03 electron. In our tests an imbalance of under 0.2 electron followed the gradient poorly. In a few test crystals an s electron was worth about −19 mm/s of shift, and a p electron +1."]}, "run_times": {"this_property": ["r²SCAN single point with electric field gradients (22 atoms, 5×5×5 k-mesh): 29 s on 4 vCPUs (Intel Xeon).", "r²SCAN single point (22 atoms, 5×5×5 k-mesh): 41 s on 4 vCPUs (Intel Xeon).", "Together these used 4.7 vCPU-minutes."]}}